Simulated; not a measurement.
{"formula": "IrP3O9", "space_group": "Cc", "property": "refractive index and optical absorption", "method": {"name": "r²SCAN by independent particles, moved to HSE06's gap, without excitons, local fields, phonons or spin–orbit coupling", "program": "dft", "known_error": "In our tests on 54 crystals with direct gaps over 1.2 eV, it missed the refractive index measured below the gap by 3% on average, while Abbe numbers were about a quarter too high, and absorption near the edge was often only half the measured."}, "notes": ["If p, d or f levels of Ir form a band edge, spin–orbit coupling mixes them, which can brighten a weak or forbidden transition, though not one that parity forbids, and can shrink the spread between polarisations.", "If this gap lies between the filled and the empty d levels of Ir, excitations within that shell can absorb light far below it.", "The onsets share the error of HSE06's gap. We have no test on such crystals, and in our tests on nine compounds of Pd, Pt or Ir without moments, none an oxide, fluoride or chloride, HSE06 missed the measured gap by 0.3 eV on average, either way.", "Coordinates of k are in the reciprocal axes of the conventional cell.", "The remaining notes are on the crystal's structure and ground state.", "A crystal with this formula and space group has been made, but this one began from another, predicted structure, and needn't have the same arrangement of atoms.", "In our tests on compounds of Rh, Ir, Pd, Pt or Au with oxygen or a halogen, the gap in r²SCAN was typically 30 to 50% narrower than HSE06's, which may itself be too wide.", "With spin–orbit coupling a gap in r²SCAN is usually too narrow, so it needn't be nearer the real one than the gap without."], "caution": "Some of these results are doubtful; see the notes after them.", "structure": {"cell": {"a": 13.112, "b": 6.528, "c": 9.347, "beta": 126.61}, "sites": [["Ir", "4a", 0, 0.2416, 0], ["P", "4a", 0.1365, 0.1012, 0.8199], ["P", "4a", 0.245, 0.4482, 0.7406], ["P", "4a", 0.3625, 0.0889, 0.6785], ["O", "4a", 0.0243, 0.1134, 0.8237], ["O", "4a", 0.1196, 0.0249, 0.1742], ["O", "4a", 0.1539, 0.417, 0.087], ["O", "4a", 0.1716, 0.3241, 0.798], ["O", "4a", 0.2623, 0.0384, 0.0056], ["O", "4a", 0.2853, 0.2893, 0.6539], ["O", "4a", 0.355, 0.4603, 0.4104], ["O", "4a", 0.3905, 0.0207, 0.3383], ["O", "4a", 0.4741, 0.1402, 0.6799]], "relaxed_in": "r²SCAN", "starting_structure": "a calculated one from the Alexandria database"}, "values": {"refractive_index_at_long_wavelengths": 1.72, "electronic_permittivity": 2.95, "refractive_index_at_589_nm": 1.74, "refractive_index_at_589_nm_by_polarisation": {"along b": 1.72, "at 51° from a": 1.73, "at 14° from c": 1.77}, "birefringence_at_long_wavelengths": 0.04, "birefringence_at_589_nm": 0.045, "abbe_number": 48, "onset_of_direct_absorption_at_1_per_μm_eV": 4.4, "onset_above_band_gap_eV": 0.09, "onset_of_direct_absorption_at_10_per_μm_eV": 4.63, "direct_absorption_at_589_nm_per_μm": 0, "efficiency_of_an_ideal_solar_cell_0.5_μm_thick_by_direct_absorption_percent": 0.0}, "ground_state": {"method": "r²SCAN", "program": "dft", "energy_above_hull_meV_per_atom": 16, "magnetic_order": "none"}, "notes_on_the_results": {"notes": ["Every transition is moved up by 1.49 eV, which makes the least direct gap 4.35 eV, as in HSE06. The band gap in HSE06 is 4.32 eV, and without phonons nothing is absorbed between the two.", "The transition across r²SCAN's least direct gap, at the zone-boundary point k = (1, 0, 0), is forbidden or nearly so: its Kane energy 2|p|²/m is under 0.01 eV. No transition at that point up to 3.0 eV higher has a mean Kane energy of 1 eV.", "Some polarisation reaches 1 per μm at 4.39 eV, and at 4.54 eV all of them do, a spread of 0.15 eV. The first polarisation lies at 11° from c and the last nearly perpendicular to the bc plane, 83° apart.", "Up to 11 eV, the mean ε₂, smoothed by 0.1 eV, has peaks of 0.83 at 4.9 eV and 2.8 at 7.7 eV.", "Spin–orbit coupling, which is left out, narrows the least direct gap by 0.14 eV, and may move the onsets by as much.", "The remaining notes are on the crystal's structure and ground state.", "The crystal lies 16 meV per atom above another structure of this formula, one from the Materials Project in space group P-1."]}, "run_times": {"this_property": ["HSE06 single point with band energies (26 atoms, 36 k-points, bands at 4 k-points): 50 s on 16 vCPUs (AMD EPYC).", "r²SCAN single point with independent-particle optics (26 atoms, 60 k-points, 168 bands, k·p interpolation between the k-points): 1.9 min on 4 vCPUs (AMD EPYC).", "r²SCAN single point with independent-particle optics (26 atoms, 60 k-points, 1 k-point for the optics, 50 empty bands): 53 s on 4 vCPUs (AMD EPYC).", "Together these used 24 vCPU-minutes."]}}